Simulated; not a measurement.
{"formula": "CaLaGa3S7", "space_group": "P2_1", "property": "effective masses", "method": {"name": "r²SCAN without spin–orbit coupling or phonons, as the bare bands' conductivity masses, averaged over each edge's carriers at 300 K", "program": "The DFT code and BoltzTraP2 26.3.1", "known_error": "In our tests against HSE06 with spin–orbit coupling, r²SCAN's mean masses were 8% off for the electrons of 12 semiconductors and 13% off for the holes of nine, which were mostly too light."}, "notes": ["A carrier's mass is the harmonic mean over directions.", "The distance to the next band is the least at one k-point, among the states within 0.1 eV of the edge.", "A density-of-states mass gives the effective density of states at 300 K, and can lie under the conductivity mass where a band isn't parabolic.", "The remaining notes are on the crystal's structure and ground state.", "The gap in r²SCAN is typically 20 to 30% too narrow, by our tests."], "structure": {"cell": {"a": 6.238, "b": 9.572, "c": 9.63, "beta": 88.98}, "sites": [["Ca", "2a", 0.0386, 0, 0.4218], ["La", "2a", -0.0022, 0.2984, 0.1021], ["Ga", "2a", 0.4534, 0.4969, 0.8986], ["Ga", "2a", 0.4632, 0.7924, 0.5996], ["Ga", "2a", 0.5077, 0.1473, 0.7578], ["S", "2a", 0.184, 0.292, 0.3908], ["S", "2a", 0.1927, 0.0032, 0.1079], ["S", "2a", 0.276, 0.9823, 0.683], ["S", "2a", 0.2497, 0.5739, 0.0856], ["S", "2a", 0.2729, 0.2959, 0.8565], ["S", "2a", 0.2773, 0.7439, 0.4042], ["S", "2a", 0.2954, 0.623, 0.7284]], "relaxed_in": "r²SCAN", "starting_structure": "a calculated one from the Materials Project"}, "values": {"electron_mass_mₑ": 0.81, "electron_masses_by_direction_mₑ": {"at 10° from a": 0.68, "along b": 0.81, "at 10° from the normal to the ab plane": 1.0}, "electron_density_of_states_mass_mₑ": 0.73, "effective_density_of_conduction_states_at_300_K_per_cm3": 1.6e+19, "conduction_bottom_at": "Γ", "distance_to_the_next_conduction_band_eV": 0.28, "hole_mass_mₑ": 1.3, "hole_masses_by_direction_mₑ": {"along b": 0.93, "at 9° from c": 1.2, "at 9° from the normal to the bc plane": 2.2}, "hole_density_of_states_mass_mₑ": 1.4, "effective_density_of_valence_states_at_300_K_per_cm3": 4.3e+19, "valence_top_at": "Γ", "distance_to_the_next_valence_band_eV": 0.01}, "ground_state": {"method": "r²SCAN", "program": "dft", "energy_above_hull_meV_per_atom": 13, "magnetic_order": "none"}, "run_times": {"this_property": ["r²SCAN single point with band energies, 6 runs (24 atoms, 16 k-points): from 20 s (bands at 32 k-points) to 1.8 min (bands at 320 k-points) on 16 vCPUs (AMD EPYC), summing to 7.6 min.", "BoltzTraP2, band interpolation and Boltzmann transport (24 atoms, 9 bands, 607 irreducible k-points): 13 s on 4 vCPUs (Intel Xeon).", "Together these used 2.0 vCPU-hours."]}}